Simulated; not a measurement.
{"formula": "Ca2YSe3", "space_group": "Immm", "property": "relaxed structure and formation energy", "method": {"name": "r²SCAN+rVV10", "program": "dft"}, "notes": ["A learned potential took the relaxation's first steps, and DFT finished it. No distortion of lower symmetry was looked for, except any that an order of spins or orbitals brings, so the crystal may be unstable against one.", "The hull is built from a list of measured and predicted phases of these elements, in the same method. Most of those were relaxed by a learned potential and then loosely by DFT, which in a few left the potential's cell as it was.", "In our tests the cohesive energies of 22 transition metals missed by 0.4 eV per atom on average, and a compound carries its elements' errors in proportion.", "The states at the Fermi level are averaged over about 0.1 eV.", "A label such as Se1 counts that element's sites, in the structure's order.", "The formation energy is relative to fcc Ca, hcp Y (ferromagnetic in r²SCAN+rVV10, unlike the real metal; the moments lower that metal by about 40 meV per Y atom) and trigonal Se."], "values": {"formation_energy_eV_per_atom": -2.22, "energy_above_hull_meV_per_atom": 20, "cohesive_energy_eV_per_atom": 5.03, "band_gap_eV": 0.0, "states_at_fermi_level_per_eV_per_atom": 0.3, "unenhanced_sommerfeld_coefficient_mJ_per_K2_per_mol_of_atoms": 0.7, "density_g_per_cm3": 4.54, "volume_Å3_per_atom": 24.74, "magnetic_order": "none", "dimensions_of_bonding": 3, "is_polar": false, "nearest_neighbours_Å": {"Y–Se": 2.89, "Ca–Se": 2.91}, "neighbours": {"Ca": "6 Se (2 at 2.91 and 4 at 2.93 Å) [CaSe₆ octahedron]", "Y": "6 Se (4 at 2.89 and 2 at 2.91 Å) [YSe₆ octahedron]", "Se1": "2 Y at 2.91 Å and 4 Ca at 2.93 Å", "Se2": "2 Y at 2.89 Å and 4 Ca (2 at 2.91 and 2 at 2.93 Å)"}, "lowest_mixture_of_other_formulas": [{"formula": "CaSe", "space_group": "Fm-3m", "share_of_atoms": 0.5, "formation_energy_eV_per_atom": -2.337, "structure_is_from": "the Materials Project"}, {"formula": "CaY2Se3", "space_group": "P-3m1", "share_of_atoms": 0.5, "formation_energy_eV_per_atom": -2.143, "structure_is_from": "OQMD"}], "energy_above_that_mixture_meV_per_atom": 20}, "structure": {"cell": {"a": 4.108, "b": 5.821, "c": 12.414}, "sites": [["Ca", "4i", 0, 0, 0.3321], ["Y", "2a", 0, 0, 0], ["Se", "2d", 0.5, 0, 0.5], ["Se", "4j", 0.5, 0, 0.1639]], "relaxed_in": "r²SCAN+rVV10", "before_relaxation": {"source": "a calculated one from the Alexandria database", "space_group": "Immm", "cell": {"a": 4.144, "b": 5.881, "c": 12.505}, "sites": [["Ca", "4i", 0, 0, 0.332], ["Y", "2a", 0, 0, 0], ["Se", "2d", 0.5, 0, 0.5], ["Se", "4j", 0.5, 0, 0.1634]]}}, "notes_on_the_results": {"notes": ["Through its 6 Se, Ca shares edges with 7 Ca and 5 Y, and corners with 4 Ca (Ca–Se–Ca 178 to 180°) and 2 Y. Through its 6 Se, Y shares edges with 10 Ca and 2 Y, and corners with 4 Ca and 2 Y (Y–Se–Y 180°).", "Another structure of this formula, one from OQMD in space group P-3m1, lies 10 meV per atom below the crystal. That structure has a formation energy of −2.230 eV per atom and 24.8 Å³ per atom, and is listed with 6 atoms in its primitive cell. On its own mesh of k-points, that structure's gap is zero in r²SCAN+rVV10.", "No lower state came from starting with parallel or opposed spins."], "on_the_method": {"known_error": "On compounds with a large volume per atom in our tests, it missed measured formation enthalpies by 0.06 eV per atom and volumes by 1.7% on average. Its competing phases and elements may have used any of our builds. Put on one zero, their energies agreed within 0.13 meV per atom in nine of ten, but about one magnetic run in fifty ended in another state."}}, "run_times": {"relaxation_and_ground_state": ["The learned potential PET-MAD, first guess at the structure, which DFT may not use (6 atoms): 12 s on 4 vCPUs (AMD EPYC).", "r²SCAN+rVV10 single point, 8 runs (6 atoms): from 7 s (64 k-points, spin-polarised) to 29 s (576 k-points) on 4 vCPUs, summing to 1.7 min.", "r²SCAN+rVV10 single point, 4 runs (12 atoms, spin-polarised, light settings): from 7 s to 10 s (both of those: 120 k-points) on 16 vCPUs (AMD EPYC), summing to 35 s.", "r²SCAN+rVV10 relaxation (6 atoms, 243 k-points, 5 steps): 10 s on 16 vCPUs (AMD EPYC).", "r²SCAN+rVV10 single point with band energies (6 atoms, 320 k-points, bands at 249 k-points): 12 s on 16 vCPUs (AMD EPYC).", "Together these used 23 vCPU-minutes."]}}